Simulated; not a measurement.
{"formula": "NdIr4B4", "space_group": "P4_2/n", "property": "Bader charges", "method": {"name": "r²SCAN, with Bader's analysis of the density", "program": "our DFT code", "known_error": "In our tests on ten compounds of lanthanides with 4f in the core, our DFT code's charge on the lanthanide was 0.03 to 0.08 e higher than VASP's, and no other element's differed by more."}, "notes": ["A Bader charge is not an oxidation state: in a salt it's usually smaller, and in an alloy it also counts how the atoms share the space.", "Our own script averages the atoms' charges, and gives any maximum of the density on a bond between two like atoms of a non-metal or metalloid to those atoms.", "Electrons between the atoms, as in an electride, count as an atom's unless the density has a maximum there.", "The values leave out spin–orbit coupling.", "The remaining notes are on the crystal's structure and ground state.", "Nd is calculated as trivalent, with its 4f electrons held in the core, so their moment and levels are left out. Its PAW file is pslibrary's, regenerated with an added f projector that was set by agreement with VASP.", "The ground state's values with spin–orbit coupling are our DFT code's without it, plus the changes that VASP finds in r²SCAN, since our DFT code can't add it with our PAW files that hold 4f electrons in the core."], "structure": {"origin_choice": 2, "cell": {"a": 7.668, "c": 3.962}, "sites": [["Nd", "2a", 0.25, 0.25, 0.25], ["Ir", "8g", 0.0903, 0.6409, 0.1417], ["B", "8g", 0.0288, 0.9079, 0.1429]], "relaxed_in": "r²SCAN", "starting_structure": "a measured one from the Crystallography Open Database"}, "values": {"mean_charges_e": {"Nd": 1.76, "Ir": -0.59, "B": 0.15}, "mean_basin_volumes_Å3": {"Nd": 17.9, "Ir": 17.5, "B": 7.1}}, "ground_state": {"method": "r²SCAN", "program": "our DFT code", "energy_above_hull_meV_per_atom": 0, "magnetic_order_without_4f_moments": "none"}, "run_times": {"this_property": ["Our DFT code, r²SCAN single point with Bader charges (18 atoms, 400 k-points): 39 s on 16 vCPUs (AMD EPYC)."]}}